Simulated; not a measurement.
{"step": "CF2C(O)O* → CFC(O)O* + F*", "face": "Rh(211)", "about": "Part of a network of reactions for the thermal atomic layer deposition of Rh on itself. The slab was cut from the crystal at rev-vdW-DF2's lattice (a = 3.811 Å), and is 8.4 Å thick, with its lowest 50% of atoms held. It has (111) terraces three atoms wide, between (100) steps. In rev-vdW-DF2's tests of this slab with Cl, CO and an adatom, a finer k-mesh than the energies' moved an energy of adsorption by up to 0.02 eV (1.3%), a wider cell (where the site was the same) by 0.006 eV (0.4%), and more held layers by 0.03 eV (1.7%), where the percentages are of those energies' mean size. The clean slab has no moment in rev-vdW-DF2, but r²SCAN+rVV10 has a magnetic state that is 2 meV an atom lower, which isn't used.", "method": "Plane-wave PAW DFT in our DFT code. rev-vdW-DF2 made the structures and vibrations, from starts that learned potentials proposed, and r²SCAN+rVV10, optB88-vdW and RPBE are single points on those structures. optB88-vdW is close kin to rev-vdW-DF2, so their agreement shows little, and RPBE has no dispersion, so it binds large fragments too weakly. A star marks what is adsorbed. Each fragment is alone in its cell on a clean face, where a film that grows is crowded and rough. Energies are electronic, with no zero-point energy unless they say so. The slab is Rh72, with its lowest 36 atoms held, in a cell of 1.07 nm² by 25 Å, with a dipole correction. Its k-mesh is 2×2 shifted for structures and 3×3 for energies, which are extrapolated from a Gaussian smearing of 0.2 eV. Each energy had a search for lower electronic states. rev-vdW-DF2's also tested for a magnet, and the other methods have spin only where it found one. Wavenumbers are with the slab held still, so by the reduced mass the stretch of a bond to one of its atoms is too low, by up to about half where that atom is much the lighter. Reactants and products are each at their lowest found, and apart, from runs that aren't among those timed here. Atoms count as bonded within 1.22 times the sum of their covalent radii plus 0.1 Å, and hollows of different stacking aren't told apart.", "search": "The learned potential PET-MAD began 18 scans and 40 guesses with the bonds half made, and refined the lowest, which it also tried at 24 other places. Another learned potential climbed from 32 copies of the lowest tops. DFT tried 4 of the lowest paths, and a lower one may exist. Moves between sites and conformers are taken to be faster than the step. One calculator jumped between all these structures, which is the likely cause of any warning on its trajectory's energy.", "known_errors": ["Against 15 barriers of small molecules on Ru, Rh, Ir and NiAl, derived from measurements (three are those of functionals that match molecular beams, one of them RPBE), the mean absolute error was 0.41 eV (46% of the mean size) in rev-vdW-DF2, 0.50 (55%) in r²SCAN+rVV10, 0.35 (39%) in optB88-vdW and 0.16 (18%) in RPBE. On average rev-vdW-DF2 put the 7 from the gas 0.56 eV (77%) too low, the 5 splittings on the surface 0.29 eV (31%) too low and the 3 recombinations 0.28 eV (22%) too high. In rev-vdW-DF2, 29 differences between them of over 0.2 eV (0.87 on average) were 58% off, and 86% had the right sign. So rev-vdW-DF2 missed our pass mark (0.2 eV and 25%, with differences under 50% off and 85% right in sign). RPBE met it. Trends between faces are barely tested. No measured case had a halogen, a precursor or a large ligand, or was on Mo or a silicide.", "A random 162 steps were searched again on PET-MAD alone, about three times as hard and from another seed. In rev-vdW-DF2 its top was over 0.1 eV lower (about 14% of a typical barrier) in 24, and that much higher in 11. Only 10 of the lower ones were converged saddles that lead to the products, and those were at most 0.5 eV lower.", "As a test of the program alone, VASP made r²SCAN+rVV10 single points on the same structures for 1099 steps of smaller fragments without spin. Its barriers differed from our DFT code's by a mean 0.004 eV (0.6% of their mean size), and by at most 0.03."], "outcome": "The top is a saddle that was converged on DFT's forces, with a negative curvature along its mode. DFT relaxations from its two sides gave the structures before and after it. Those could stop at 0.05 eV/Å, so either may be a shelf and no true minimum.", "top_above_the_reactants_eV": {"rev-vdW-DF2": 0.71, "r²SCAN+rVV10": 0.75, "optB88-vdW": 0.68, "RPBE": 0.78, "range": "0.10 eV, 14% of their mean size (0.07 eV without RPBE)"}, "reaction_energy_eV": {"rev-vdW-DF2": -0.63, "r²SCAN+rVV10": -0.75, "optB88-vdW": -0.6, "RPBE": -0.54, "range": "0.21 eV, 33% of their mean size (0.15 eV without RPBE)", "signs": "agree"}, "rates": {"about": "By transition-state theory, at kT/h over the highest in free energy of the top and the two sides, with no tunnelling, diffusion or count of equivalent paths. Where two fragments meet, a constant is per site, and is to be multiplied by both coverages. The adsorbate's atoms vibrate harmonically on a rigid slab, with imaginary modes and those under 50 cm⁻¹ raised to that, which understates the entropy of what is loosely bound.", "°C": [200, 300, 400], "forward": {"rev-vdW-DF2_zero_point_change_to_the_top_eV": -0.05, "rev-vdW-DF2_prefactor_over_the_top_at_300_°C_per_s": "6.4e+12", "log10_rate_constant_per_s": {"rev-vdW-DF2": [5.7, 7.0, 7.9], "r²SCAN+rVV10": [5.3, 6.7, 7.6], "optB88-vdW": [6.1, 7.3, 8.2], "RPBE": [5.0, 6.4, 7.4], "range": [1.1, 0.9, 0.8], "range_without_RPBE": [0.8, 0.6, 0.6]}}, "backward": {"rev-vdW-DF2_zero_point_change_to_the_top_eV": 0.0, "rev-vdW-DF2_prefactor_over_the_top_at_300_°C_per_s": "4.2e+12", "log10_rate_constant_per_s": {"rev-vdW-DF2": [-1.7, 0.9, 2.6], "r²SCAN+rVV10": [-3.4, -0.6, 1.4], "optB88-vdW": [-1.0, 1.4, 3.1], "RPBE": [-1.4, 1.1, 2.8], "range": [2.4, 2.0, 1.7], "range_without_RPBE": [2.4, 2.0, 1.7]}}}, "in_rev-vdW-DF2": {"apart": {"CF2C(O)O*": "O to 1 Rh (×2); C to 1 Rh", "F*": "F to 2 Rh", "CFC(O)O*": "O to 1 Rh (×2); C to 2 Rh"}, "along_the_path": {"before": {"eV_against_the_top_on_the_structures_mesh": -0.7, "parting_C4–F6_Å": 1.38, "bonded": "O to 1 Rh (×2); C to 1 Rh"}, "top": {"eV_against_the_top_on_the_structures_mesh": 0.0, "parting_C4–F6_Å": 2.05, "bonded": "O to 1 Rh (×2); C to 1 Rh; F to 1 Rh"}, "after": {"eV_against_the_top_on_the_structures_mesh": -0.27, "parting_C4–F6_Å": 3.7, "bonded": "O to 1 Rh (×2); C to 1 Rh; F to 2 Rh"}}, "at_the_top": {"bonds_to_the_slab_Å": {"O1–Rh(s)": [2.07], "O3–Rh(s)": [2.15], "C4–Rh(s)": [1.91], "F6–Rh(s)": [2.07]}, "own_bonds_Å": {"O1–C2": 1.27, "C2–O3": 1.27, "C2–C4": 1.54, "C4–F5": 1.33}, "bader_charge_e": -1.08, "bader_charges_e": {"O1": -1.07, "C2": 1.59, "O3": -1.08, "C4": 0.67, "F5": -0.62, "F6": -0.57}, "work_function_eV": {"clean": 5.15, "with_it": 5.53}, "d_band_centre_of_the_bonded_atoms_when_clean_eV": -1.73, "largest_move_of_a_slab_atom_Å": 0.2, "wavenumbers_cm-1": "206i 82 118 127 178 203 218 289 302 361 443 550 601 745 909 1117 1254 1429", "structure_Å": "O1 0.00 0.00 1.49; C2 -0.39 1.20 1.43; O3 -1.61 1.59 1.41; C4 0.62 2.34 1.23; F5 0.86 3.01 2.35; F6 2.37 1.26 1.32; Rh(s) -0.82 -1.24 0.04; Rh(s) -2.91 0.54 0.06; Rh(s) 0.90 3.05 -0.52; Rh(s) 3.00 1.38 -0.64"}}, "run_times": ["a search for a fragment's poses with the learned potential PET-MAD (78 atoms): 593 s on 16 vCPUs (AMD EPYC).", "a search for a step's saddles with the learned potential PET-MAD (78 atoms): 909 s on 16 vCPUs (AMD EPYC).", "rev-vdW-DF2 search for a saddle and its ends in our DFT code, with the learned potential PET-MAD choosing the steps, 2 runs (78 atoms): 644 to 716 s each on 16 vCPUs (AMD EPYC).", "rev-vdW-DF2 relaxation of a slab in our DFT code (72 atoms): 34 s on 16 vCPUs (AMD EPYC).", "rev-vdW-DF2 single point on a slab in our DFT code, with a search for lower electronic states, 3 runs (72 to 78 atoms): 25 to 363 s each on 16 vCPUs (AMD EPYC).", "r²SCAN+rVV10 single point on a slab in our DFT code, with a search for lower electronic states, 2 runs (72 to 78 atoms): 122 to 337 s each on 16 vCPUs (AMD EPYC, Intel Xeon).", "optB88-vdW single point on a slab in our DFT code, with a search for lower electronic states, 2 runs (72 to 78 atoms): 38 to 53 s each on 16 vCPUs (AMD EPYC).", "RPBE single point on a slab in our DFT code, with a search for lower electronic states, 2 runs (72 to 78 atoms): 29 to 52 s each on 16 vCPUs (AMD EPYC).", "searches for saddles and their ends with a learned potential, and not DFT (78 atoms): 27 s on one shared H100.", "rev-vdW-DF2 force constants of an adsorbate by finite differences in our DFT code (78 atoms): 2,065 s on 16 vCPUs (Intel Xeon)."]}